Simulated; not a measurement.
{"formula": "Ca2Rh4SnSb3", "space_group": "P-4m2", "property": "Mössbauer parameters", "of": {"nucleus": "119Sn"}, "method": {"name": "r²SCAN", "program": "dft", "known_error": "In our tests its isomer shifts missed 27 measured ones by 0.12 mm/s on average, and its splittings were typically a quarter off, and too large for tin(II)."}, "notes": ["The parameters are for atoms at rest. Velocities are for the γ ray of 23.87 keV. The splitting has the sign of eQVzz, for the excited level's tabulated quadrupole moment Q of −132 mb (Stone, IAEA, INDC(NDS)-0833, 2021).", "The isomer shift is against CaSnO₃ or SnO₂, from the density at the nucleus by a straight line that is fitted to the measured shifts of 27 sites. How well it ranks similar crystals hasn't been tested.", "Spin–orbit coupling is left out, which can move the gradients at and beside Sn and Sb. In our tests it moved some heavy elements' by next to nothing, and Bi's in Bi₂Se₃ by over half."], "values": {"sites": {"Sn": {"isomer_shift_mm_per_s": 1.64, "quadrupole_splitting_mm_per_s": 1.18, "Vzz_1e21_V_per_m2": -14.2, "asymmetry": 0, "Vzz_axis": "along c"}}}, "structure": {"cell": {"a": 4.4, "c": 10.888}, "sites": [["Ca", "2g", 0, 0.5, 0.2475], ["Rh", "1a", 0, 0, 0], ["Rh", "1b", 0.5, 0.5, 0], ["Rh", "2g", 0, 0.5, 0.6326], ["Sn", "1c", 0.5, 0.5, 0.5], ["Sb", "1d", 0, 0, 0.5], ["Sb", "2g", 0, 0.5, 0.8677]], "relaxed_in": "r²SCAN", "starting_structure": "a calculated one from the Alexandria database"}, "ground_state": {"method": "r²SCAN", "program": "dft", "energy_above_hull_meV_per_atom": 40, "magnetic_order": "none"}, "notes_on_the_results": {"notes": ["By Löwdin's projections, Sn's valence shell holds 1.36 s and 2.77 p electrons, of which the p orbital along the axis of Vzz holds 1.10 electrons, and the two across it 0.83 each on average. These counts move charge from anions to cations, so they compare only between sites with like neighbours, and to about 0.03 electron. In our tests such counts followed large changes of a gradient, but not always those of about 10%. In a few test crystals an s electron was worth about +3.6 mm/s of shift, and a p electron −0.4."]}, "run_times": {"this_property": ["r²SCAN single point with electric field gradients (10 atoms, 1,960 k-points): 35 s on 16 vCPUs (AMD EPYC).", "r²SCAN single point with electric field gradients (10 atoms, 864 k-points): 57 s on 4 vCPUs (AMD EPYC).", "r²SCAN single point (10 atoms, 384 k-points): 39 s on 4 vCPUs (AMD EPYC).", "Together these used 16 vCPU-minutes."]}}